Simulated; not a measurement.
{"formula": "Ca2NH", "space_group": "Fd-3m", "property": "electric field gradients and quadrupole couplings", "method": {"name": "r²SCAN", "program": "dft", "known_error": "In our tests on 74 crystals, 83 quadrupole couplings of various elements lay typically 10% from the measured ones, and within 25% four times in five, though small ones can be far off."}, "notes": ["The gradients are for atoms at rest. Vzz is the tensor's principal value of largest size. A coupling is the size of eQVzz/h, for the isotope's tabulated quadrupole moment Q (Stone, IAEA, INDC(NDS)-0833, 2021).", "Our tests had no ²H, and no ¹⁴N in a molecule. Where water or a CH₃, NH₃ or NH₄ group turns, a measured coupling is an average, and can be far smaller.", "The remaining notes are on the crystal's structure and ground state.", "The gap in r²SCAN is typically 20 to 30% too narrow, by our tests."], "values": {"sites": {"Ca": {"Vzz_1e21_V_per_m2": 2.85, "asymmetry": 0.0, "isotope": "43Ca", "quadrupole_coupling_size_MHz": 2.81, "highest_NQR_line_MHz": 0.603}, "N": {"Vzz_1e21_V_per_m2": -1.11, "asymmetry": 0.0, "Vzz_axis": "along ⟨111⟩", "isotope": "14N", "quadrupole_coupling_size_MHz": 0.547, "highest_NQR_line_MHz": 0.41}, "H": {"Vzz_1e21_V_per_m2": -0.01, "asymmetry": 0.0, "isotope": "2H", "quadrupole_coupling_size_MHz": 0.0007, "highest_NQR_line_MHz": 0.0005}}}, "structure": {"origin_choice": 2, "cell": {"a": 10.061}, "sites": [["Ca", "32e", 0.238, 0.238, 0.238], ["N", "16c", 0, 0, 0], ["H", "16d", 0.5, 0.5, 0.5]], "relaxed_in": "r²SCAN", "starting_structure": "a measured one, of the deuterated compound, from the Crystallography Open Database"}, "ground_state": {"method": "r²SCAN", "program": "dft", "energy_above_hull_meV_per_atom": 0, "magnetic_order": "none"}, "notes_on_the_results": {"notes": ["Among the atoms of N, Vzz lies along 4 different directions.", "By Löwdin's projections, N's p orbital along the axis of Vzz holds 1.45 electrons, and the two across it 1.45 each on average. These counts move charge from anions to cations, so they compare only between sites with like neighbours, and to about 0.03 electron. In our tests an imbalance of under 0.2 electron followed the gradient poorly."]}, "run_times": {"this_property": ["r²SCAN single point with electric field gradients (16 atoms, 6×6×6 k-mesh): 7 s on 4 vCPUs (AMD EPYC).", "r²SCAN single point (16 atoms, 6×6×6 k-mesh): 10 s on 4 vCPUs (AMD EPYC).", "Together these used 68 vCPU-seconds."]}}